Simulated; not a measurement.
{"formula": "Pr2ScRhO6", "space_group": "P2_1/c", "property": "band gap", "method": {"name": "HSE06, without phonons or spin–orbit coupling", "program": "our DFT code", "known_error": "In our tests on 13 compounds of Ru, Rh or Os without moments, to which it gave under 2.3 eV, HSE06's gap was always wider than the measured one, by 0.35 eV on average."}, "notes": ["If this gap lies between the filled and the empty d levels of Rh, excitations within that shell can absorb light far below it.", "Real 4f levels can lie within the gap, and absorb light below it.", "Coordinates of k are in the reciprocal axes of the conventional cell.", "The remaining notes are on the crystal's structure and ground state.", "Pr is calculated as trivalent, with its 4f electrons held in the core, so their moment and levels are left out. Its PAW file is pslibrary's, regenerated with an added f projector that was set by agreement with VASP.", "Pr's filled 4f level can really lie above the anions' bands, and narrow the gap greatly. Pr₂O₃'s measured optical gap is 3.9 eV (quoted by Boust et al., arXiv:2110.00400), while in our test HSE06 gave 5.3 with Pr's 4f shell frozen."], "structure": {"cell": {"a": 5.547, "b": 5.757, "c": 9.641, "beta": 124.56}, "sites": [["Pr", "4e", 0.2656, 0.0569, 0.7505], ["Sc", "2a", 0, 0, 0], ["Rh", "2d", 0.5, 0, 0.5], ["O", "4e", 0.1574, 0.0285, 0.2521], ["O", "4e", 0.2534, 0.7041, 0.0498], ["O", "4e", 0.3498, 0.2053, 0.0491]], "relaxed_in": "r²SCAN", "starting_structure": "a calculated one from the Alexandria database"}, "values": {"band_gap_eV": 3.61, "gap_type": "indirect", "valence_top_at": "zone-boundary point k = (0.5, 0.5, −0.5)", "conduction_bottom_at": "Γ", "least_direct_gap_eV": 3.68, "least_direct_gap_at": "Γ"}, "ground_state": {"method": "r²SCAN", "program": "our DFT code", "energy_above_hull_meV_per_atom": 0, "band_gap_eV": 2.12, "magnetic_order_without_4f_moments": "none"}, "run_times": {"this_property": ["Our DFT code, HSE06 single point with band energies (20 atoms, 36 k-points, bands at 7 k-points): 3.3 min on 16 vCPUs (Intel Xeon)."]}}